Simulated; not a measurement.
{"material": "amorphous Al₆₂La₃₈ oxide", "nominal_atomic_percent": {"Al": 24.8, "La": 15.2, "O": 60.0}, "how_its_cells_were_made": "The learned potential PET-MAD-S 1.6 cooled 6 melts of about 100 atoms (starting temperature 3300 to 3800 K) at 74 to 84 K/ps, with its pressure corrected to DFT's, to 45% of their starting temperature, and then to 300 K in a few ps. VASP, in r²SCAN+rVV10 without spin, then relaxed each glass's atoms and volume at 0 K. Springs kept the hot anions from pairing. So fast a quench leaves more disorder than a real glass has, and the composition may really crystallise or unmix.", "cell": "Number 6 of 6. One cell's values scatter about the glass's.", "atoms_in_the_cell": {"Al": 25, "La": 15, "O": 60}, "structure": {"method": "A learned potential's quench, last relaxed in r²SCAN+rVV10 by our DFT code.", "cubic_cell_side_angstrom": 11.016, "positions_angstrom": {"Al": [[5.77, 3.79, 8.06], [3.15, 2.74, 5.47], [4.48, 5.03, 5.33], [2.65, 9.9, 8.98], [10.98, 10.67, 2.11], [8.62, 6.91, 1.3], [4.89, 6.55, 7.63], [6.75, 4.42, 0.02], [5.09, 5.36, 2.08], [8.29, 10.65, 9.08], [2.1, 5.46, 1.84], [5.22, 10.9, 3.47], [7.89, 9.91, 1.91], [8.43, 5.61, 9.12], [7.38, 8.1, 6.89], [2.69, 7.95, 6.49], [10.52, 8.6, 10.7], [10.69, 2.89, 2.33], [2.17, 6.95, 9.52], [8.81, 6.13, 6.24], [10.97, 0.39, 10.02], [0.18, 2.09, 5.05], [6.05, 2.16, 5.46], [8.44, 1.81, 0.31], [3.63, 4.69, 10.15]], "La": [[2.78, 2.39, 2.04], [5.8, 7.87, 4.09], [2.14, 10.66, 5.0], [10.82, 7.71, 3.63], [5.34, 10.8, 7.39], [2.43, 2.16, 8.71], [7.98, 4.28, 3.76], [0.26, 4.29, 10.57], [8.85, 2.63, 7.53], [10.76, 8.53, 7.54], [2.97, 8.69, 1.67], [0.77, 4.97, 6.87], [8.41, 10.8, 5.08], [5.41, 0.76, 0.02], [5.68, 7.92, 10.63]], "O": [[9.79, 4.55, 8.81], [0.85, 4.17, 1.91], [4.81, 7.14, 1.88], [4.64, 1.03, 2.29], [7.4, 6.87, 5.55], [9.41, 2.99, 1.15], [6.38, 9.31, 6.03], [7.01, 4.56, 9.04], [7.68, 2.14, 4.88], [9.47, 10.0, 2.76], [1.71, 6.89, 2.73], [5.44, 5.56, 3.94], [0.39, 7.46, 9.7], [1.39, 8.54, 5.49], [8.65, 4.43, 6.14], [0.08, 10.22, 0.36], [2.81, 4.45, 5.78], [6.77, 10.06, 3.26], [3.2, 9.45, 7.3], [4.88, 9.68, 0.71], [3.51, 4.59, 2.39], [2.84, 8.55, 10.08], [2.94, 3.18, 11.0], [6.69, 4.54, 1.84], [8.26, 0.33, 7.46], [7.55, 8.33, 1.19], [1.89, 2.14, 4.4], [5.11, 5.15, 0.11], [5.4, 5.04, 6.88], [8.93, 8.92, 6.33], [10.44, 6.57, 5.77], [0.58, 2.0, 10.11], [7.74, 0.37, 1.01], [4.01, 9.61, 3.74], [10.23, 3.11, 3.98], [2.32, 5.89, 0.09], [4.39, 3.47, 9.0], [3.73, 0.22, 9.35], [6.61, 10.36, 9.45], [1.82, 4.56, 8.92], [4.78, 3.22, 4.91], [9.42, 9.34, 9.49], [3.23, 1.41, 6.59], [0.99, 10.57, 8.8], [5.43, 0.59, 5.07], [8.1, 5.89, 10.88], [4.1, 6.99, 6.03], [6.26, 2.33, 7.22], [10.19, 7.64, 1.08], [10.82, 0.38, 5.12], [8.61, 6.86, 7.89], [9.23, 0.98, 9.89], [6.09, 7.71, 8.14], [1.22, 9.76, 2.9], [3.9, 6.29, 9.08], [1.79, 7.07, 7.69], [0.44, 1.34, 2.11], [7.03, 2.67, 10.79], [0.17, 2.7, 6.7], [8.85, 6.3, 2.92]]}}, "density": {"method": "The volume that VASP's r²SCAN+rVV10 gave after the learned potential's quench.", "known_error": "It was 4% from the measured density (root mean square) in 45 oxide glasses and dense films.", "g_per_cm3": 4.62}, "thermal_conductivity": {"method": "Calculated by the harmonic theory of Allen and Feldman, in r²SCAN+rVV10 without spin, by our plane-wave PAW DFT code. That relaxed the cell's atoms again at its volume, to 0.003 eV/Å, and found its force constants by perturbation theory, at 500 eV and Γ. They were interpolated to 4×4×4 wavevectors, with the long-ranged forces of the Born charges. A mode's diffusivity sums its couplings to the others by the heat flux, and we gave that sum's delta function a Gaussian's standard deviation of 1.2 meV, which is four spacings of the lower half of the modes. The modes have Bose–Einstein statistics, and the structure is frozen at every temperature. Anharmonicity, the long free paths of sound waves, any electrons' heat and a film's interfaces are left out.", "known_error": "It usually reads low, and it failed its check on films. For about 55 bulk oxide glasses at room temperature, it gave a median 0.8 of the measured value, and 0.65 to 1.1 for eight in ten. About a quarter of those were measured as diffusivities, which we multiplied by our own heat capacities. For 19 oxide and nitride films the median was 0.8 too, but that range was 0.5 to 1.6, and it predicted the changes between one laboratory's films no better than assuming none. In–Zn and In–Ga–Zn oxides read 0.45 to 0.75, and no oxide of Hf or Zr could be checked. Other temperatures are nearly unchecked, and the cold values can be much lower still, as Si₃N₄'s was at 100 K.", "at_300_k_w_per_m_k": 0.843, "along_x_y_and_z_at_300_k_w_per_m_k": [0.826, 0.902, 0.8], "by_temperature_w_per_m_k": {"100 K": 0.387, "150 K": 0.559, "200 K": 0.686, "250 K": 0.777, "300 K": 0.843, "400 K": 0.926, "500 K": 0.973, "600 K": 1.0}}, "dielectric_response": {"method": "Perturbation theory in r²SCAN+rVV10 by our DFT code, on a shifted 2×2×2 mesh, with the ions' part from the harmonic modes at Γ. One soft mode can dominate that part in a cell.", "known_error": "These weren't themselves checked against measurements. In 356 oxide cells both constants were a median 2% above those of a method in VASP, whose static constant erred by about 25% against measured oxides. That one was 1.6 to 1.8 times too high for five of nine films with much La or Zr, and only 0.4 to 0.6 of the four highest measured constants, those of Nb₂O₅, SrTa₂O₆, LaLuO₃ and a bismuth borate.", "electronic_dielectric_constant": 3.39, "static_dielectric_constant": 14.5, "mean_born_charges_e": {"Al": 2.71, "La": 3.97, "O": -2.12}}, "run_times": ["r²SCAN+rVV10 relaxation, perturbation theory with a field and Allen–Feldman sums in our DFT code (100 atoms): 400 s on 16 vCPUs (AMD EPYC)."]}